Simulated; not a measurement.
{"formula": "ZnGaAlSe4", "space_group": "I-4", "property": "effective masses", "method": {"name": "r²SCAN without spin–orbit coupling or phonons, as the bare bands' conductivity masses, averaged over each edge's carriers at 300 K", "program": "The DFT code and BoltzTraP2 26.3.1", "known_error": "In our tests against HSE06 with spin–orbit coupling, r²SCAN's mean masses were 8% off for the electrons of 12 semiconductors and 13% off for the holes of nine, which were mostly too light."}, "notes": ["A carrier's mass is the harmonic mean over directions.", "The distance to the next band is the least at one k-point, among the states within 0.1 eV of the edge.", "Spin–orbit coupling splits a degenerate valence top, and can make the holes' density-of-states mass lighter.", "The remaining notes are on the crystal's structure and ground state.", "The gap in r²SCAN is typically 20 to 30% too narrow, by our tests."], "values": {"electron_mass_mₑ": 0.2, "electron_masses_by_direction_mₑ": {"in the ab plane": 0.18, "along c": 0.27}, "electron_density_of_states_mass_mₑ": 0.2, "effective_density_of_conduction_states_at_300_K_per_cm3": 2.2e+18, "conduction_bottom_at": "Γ", "distance_to_the_next_conduction_band_eV": 1.0, "hole_mass_mₑ": 0.92, "hole_masses_by_direction_mₑ": {"in the ab plane": 0.92, "along c": 0.93}, "hole_density_of_states_mass_mₑ": 2.6, "effective_density_of_valence_states_at_300_K_per_cm3": 1.1e+20, "valence_top_at": "Γ", "distance_to_the_next_valence_band_eV": 0.0}, "structure": {"cell": {"a": 5.573, "c": 10.901}, "sites": [["Zn", "2a", 0, 0, 0], ["Ga", "2b", 0, 0, 0.5], ["Al", "2c", 0, 0.5, 0.25], ["Se", "8g", 0.2385, 0.2542, 0.6327]], "relaxed_in": "r²SCAN", "starting_structure": "a calculated one, made by putting other elements into a structure from the Materials Project or the Crystallography Open Database and relaxing it with the learned potential PET-OMat"}, "ground_state": {"method": "r²SCAN", "program": "dft", "energy_above_hull_meV_per_atom": 2, "magnetic_order": "none"}, "notes_on_the_results": {"notes": ["Two bands meet at the valence top."]}, "run_times": {"this_property": ["r²SCAN single point with band energies, 2 runs (7 atoms, 4×4×4 k-mesh): 17 s (bands at 67 k-points) and 29 s (bands at 100 k-points) on 4 vCPUs (AMD EPYC).", "r²SCAN single point with band energies, 4 runs (7 atoms, 4×4×4 k-mesh): from 12 s (bands at 264 k-points) to 16 s (bands at 320 k-points) on 16 vCPUs (AMD EPYC), summing to 58 s.", "BoltzTraP2, band interpolation and Boltzmann transport (7 atoms, 4 bands, 688 irreducible k-points): 49 s on 4 vCPUs (AMD EPYC).", "Together these used 22 vCPU-minutes."]}}